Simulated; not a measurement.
{"material": "amorphous Sb₅₃Ge₁₄Se₃₃", "family": "selector and phase-change alloys", "design": {"base": "Sb", "second": "Se", "second_percent": 33, "third": "Ge", "third_percent": 14, "fourth": null, "fourth_percent": 0}, "nominal_atomic_percent": {"Ge": 14.0, "Sb": 53.0, "Se": 33.0}, "method": "One cell of this glass, which learned potentials quenched from the melt and DFT then relaxed. One cell's values scatter about the glass's. The melts were cooled under a load, which was chosen to bring six trial glasses near their measured densities. So fast a quench leaves more disorder than a real glass has, and the composition may really crystallise or unmix. VASP then calculated the cells in r²SCAN+rVV10 at one k-point, without spin. A learned potential proposes how the ions follow a strain or a field, and directions in which it slides are pinned. That can leave one cell's modulus a fifth too high. The moduli are Voigt's averages, an upper bound. Neighbours are counted within 0.4 Å of the sum of their covalent radii but not across four-membered rings, and their means are over the atoms. The mean bond length averages each kind of bond's median. The formation energy is from the elements' crystals and molecules, with no correction. The electrons' responses are plain r²SCAN's. The spectrum is of independent electrons on a finer mesh, with the empty bands raised by HSE06's shift. Tauc's line is fitted where α is 100,000 to 400,000 per cm. The index is at 1550 nm, from that spectrum alone. The index leaves out the defects' absorption, below the Tauc gap or under 0.25 eV in r²SCAN. A nearly gapless cell's index can be a fifth from the others'.", "check_against_measurements": {"summary": "Against measurements on chalcogenide films and glasses, this method's mean error, and its root-mean-square error in a change, were: density 3% low and 4% (32 cases, and 1 with no value); Young's modulus 14% low and 20% (32 cases); index 7% high and 11% (18 cases); dielectric constant κ 4% high and 24% (8 cases, and 2 with no value); Tauc gap 22% low and 29% (27 cases). Over amorphous materials of all sorts, they were 1% high and 2% for 50 bond lengths, and 1% high and 13% for 53 coordination numbers. Between like materials the Tauc gap did no better than predicting no change. There were too few cases to judge dielectric constant κ. No formation energy or thermal conductivity was compared.", "properties": {"density": {"bar": "met", "least_change_taken_as_resolved": "10%"}, "Young's modulus": {"bar": "missed, with an error in a change of 20%, against a bar of 13% and 44% for predicting no change", "least_change_taken_as_resolved": "22%"}, "refractive index": {"bar": "missed, with an error in a change of 11%, against a bar of 3.5% and 22% for predicting no change", "least_change_taken_as_resolved": "13%"}, "mean bond length": {"bar": "missed, with an error in a change of 2.7% among films, against a bar of 2% and 22% for predicting no change", "least_change_taken_as_resolved": "4%"}, "mean coordination number": {"bar": "missed, with an error in a change of 13% (15% among films), against a bar of 10% and 69% for predicting no change", "least_change_taken_as_resolved": "17%"}}, "failed": {"Tauc gap, between like materials": "an error in a change of 29%, against a bar of 9% and 24% for predicting no change"}}, "atoms_in_the_cell": {"Ge": 14, "Sb": 54, "Se": 34}, "density_g_per_cm3": 5.493, "youngs_modulus_gpa": 28.512, "mean_coordination": 2.941, "mean_bond_length_angstrom": 2.701, "formation_energy_ev_per_atom": -0.033, "refractive_index": 4.574, "tauc_gap_ev": 0.611, "bulk_modulus_gpa": 20.907, "shear_modulus_gpa": 11.201, "hse06_gap_between_levels_at_gamma_ev": 0.717, "failures": ["It gave no response to a field. Its Born charges missed their sum rule by over 0.1 e an atom, as a stalled run's can, and it is left out."], "structure_from_the_learned_potential": {"cubic_cell_side_angstrom": 14.432, "positions_angstrom": {"Ge": [[2.695, 9.058, 0.203], [2.289, 4.366, 11.585], [7.868, 11.603, 5.864], [4.907, 9.025, 10.28], [10.981, 3.807, 13.529], [2.588, 8.988, 3.368], [8.666, 13.067, 1.944], [8.262, 13.073, 12.756], [14.155, 9.829, 6.831], [7.877, 5.354, 1.321], [11.187, 2.904, 4.898], [1.908, 2.193, 3.703], [10.205, 7.344, 2.175], [6.025, 5.61, 9.754]], "Sb": [[8.479, 2.567, 4.485], [0.927, 14.205, 11.017], [3.221, 10.582, 5.504], [4.734, 5.644, 3.682], [4.203, 2.793, 12.493], [1.33, 12.971, 5.199], [3.104, 12.995, 1.547], [12.774, 7.927, 4.342], [8.034, 11.494, 10.609], [14.068, 0.502, 3.129], [12.053, 10.42, 10.089], [7.787, 6.267, 6.636], [10.058, 0.882, 1.822], [7.173, 13.481, 4.131], [1.605, 0.595, 7.35], [0.738, 5.991, 1.574], [11.47, 10.782, 0.018], [10.369, 12.666, 9.45], [0.273, 2.844, 12.477], [2.501, 12.791, 9.011], [0.283, 3.144, 5.65], [4.616, 4.181, 1.143], [4.515, 13.806, 10.758], [8.253, 2.345, 0.105], [7.24, 9.668, 4.166], [13.711, 3.218, 9.805], [5.482, 6.736, 13.623], [13.963, 13.021, 0.291], [6.866, 12.047, 0.313], [10.463, 1.559, 8.371], [6.027, 1.752, 1.912], [13.587, 0.469, 8.853], [5.591, 8.158, 6.024], [2.534, 6.648, 13.362], [11.918, 7.333, 12.904], [6.603, 9.672, 8.286], [10.393, 11.72, 6.691], [2.25, 3.22, 9.06], [2.637, 10.307, 10.958], [1.097, 7.839, 11.175], [10.254, 5.172, 10.088], [7.0, 2.084, 6.945], [13.028, 4.471, 3.637], [3.505, 0.021, 4.011], [5.616, 12.131, 7.231], [2.188, 5.027, 6.774], [1.852, 3.359, 1.275], [10.488, 9.125, 7.999], [11.9, 0.583, 14.05], [6.462, 4.464, 12.137], [5.09, 14.285, 14.375], [6.901, 13.684, 9.203], [3.961, 3.39, 5.264], [4.776, 2.047, 9.782]], "Se": [[12.752, 7.908, 7.202], [1.879, 6.696, 3.909], [7.89, 7.035, 9.298], [14.077, 8.947, 12.984], [8.287, 2.774, 9.111], [10.365, 4.983, 1.689], [12.294, 6.835, 10.383], [8.168, 7.82, 1.135], [4.019, 6.908, 9.588], [13.695, 11.589, 8.292], [9.533, 5.669, 12.562], [0.991, 9.744, 1.758], [10.162, 11.213, 2.242], [10.152, 9.464, 12.658], [3.365, 10.975, 13.341], [13.206, 2.601, 1.795], [12.231, 0.652, 4.965], [13.538, 10.427, 4.609], [6.358, 8.743, 12.143], [5.483, 11.559, 3.385], [1.525, 0.213, 0.238], [14.178, 12.225, 12.152], [11.263, 2.822, 10.995], [7.91, 0.959, 12.326], [7.447, 5.124, 3.864], [10.167, 7.771, 4.539], [9.178, 0.422, 6.295], [13.313, 4.87, 13.546], [5.825, 4.645, 7.461], [4.435, 8.696, 1.855], [12.264, 8.336, 1.559], [1.897, 8.993, 7.154], [10.701, 12.945, 12.898], [11.477, 3.705, 7.151]]}}, "structure_relaxed_by_dft": {"cubic_cell_side_angstrom": 14.591, "positions_angstrom": {"Ge": [[2.645, 9.251, 0.008], [2.463, 4.309, 11.798], [7.943, 11.85, 6.034], [4.757, 9.221, 10.445], [11.138, 3.784, 13.612], [2.679, 9.162, 3.218], [8.761, 13.228, 1.989], [8.395, 13.171, 12.957], [14.17, 9.819, 6.755], [8.175, 5.184, 1.485], [11.096, 2.854, 5.082], [2.31, 2.541, 3.75], [10.356, 7.444, 2.03], [6.093, 5.847, 9.836]], "Sb": [[8.376, 2.721, 4.691], [0.779, 14.063, 10.918], [3.209, 10.574, 5.557], [5.092, 5.84, 3.665], [4.478, 2.722, 12.504], [1.308, 13.096, 5.185], [3.064, 13.101, 1.565], [12.976, 7.98, 4.157], [8.292, 11.489, 10.835], [13.957, 0.582, 3.686], [12.496, 10.675, 10.284], [8.506, 6.945, 7.129], [9.995, 1.01, 1.796], [7.279, 13.689, 4.188], [1.708, 0.468, 7.285], [1.003, 6.044, 1.223], [11.722, 11.019, 14.528], [10.555, 12.727, 9.569], [0.33, 2.807, 12.553], [2.543, 12.763, 8.981], [0.434, 3.017, 5.635], [4.867, 4.288, 1.16], [4.378, 13.837, 10.922], [8.216, 2.333, 14.562], [7.359, 9.878, 4.311], [13.979, 3.174, 9.83], [5.578, 6.789, 13.773], [13.677, 13.281, 1.503], [6.898, 12.223, 0.37], [10.402, 1.547, 8.606], [6.099, 1.738, 1.909], [13.77, 0.465, 8.751], [5.963, 8.266, 6.279], [2.65, 6.707, 13.312], [12.052, 7.372, 13.054], [6.524, 10.007, 8.538], [10.488, 11.709, 6.833], [2.309, 3.325, 9.188], [2.375, 10.388, 10.963], [0.97, 7.823, 11.24], [10.446, 5.228, 10.2], [6.951, 2.406, 7.232], [13.036, 4.346, 3.894], [3.419, 0.059, 3.991], [5.656, 12.424, 7.367], [2.347, 4.969, 6.791], [2.153, 3.383, 1.189], [10.49, 9.078, 8.055], [12.07, 0.531, 14.499], [6.57, 4.613, 12.159], [5.073, 14.439, 14.562], [6.94, 13.751, 9.552], [4.298, 3.557, 5.222], [4.73, 1.844, 9.769]], "Se": [[12.732, 7.922, 7.102], [2.208, 6.761, 3.558], [7.992, 7.355, 9.695], [14.269, 8.889, 13.166], [8.367, 2.986, 9.371], [10.7, 5.104, 1.595], [12.477, 6.91, 10.54], [8.23, 7.669, 1.057], [4.022, 7.072, 9.693], [13.769, 11.675, 8.125], [9.704, 5.683, 12.65], [0.975, 9.871, 1.699], [10.296, 11.384, 2.151], [10.456, 9.597, 12.723], [3.065, 11.255, 13.298], [13.498, 2.628, 2.026], [11.662, 0.465, 4.885], [13.593, 10.489, 4.538], [6.154, 8.965, 12.363], [5.598, 11.727, 3.55], [1.139, 14.451, 0.416], [14.077, 12.087, 11.945], [11.472, 2.888, 11.118], [7.908, 0.836, 12.389], [7.815, 5.275, 4.013], [10.398, 7.827, 4.389], [8.973, 0.46, 6.68], [13.523, 4.792, 13.648], [5.941, 4.945, 7.644], [4.483, 9.077, 1.637], [12.395, 8.559, 1.488], [1.744, 8.912, 7.021], [10.869, 13.186, 13.085], [11.573, 3.561, 7.309]]}}, "run_times": ["melt and quench on a learned NEP in LAMMPS, and an anneal on PET-MAD-S 1.6, 6 runs (98 to 102 atoms): 718 to 823 s each on 4 vCPUs (Intel Xeon).", "r²SCAN+rVV10 relaxation in VASP, 6 runs (98 to 102 atoms): 479 to 1,084 s each on 16 vCPUs (AMD EPYC, Intel Xeon).", "r²SCAN response to a field in VASP, with no result, 2 runs: 77 to 3,967 s each on 16 vCPUs (Intel Xeon).", "r²SCAN+rVV10 elastic constants in VASP, 6 runs (98 to 102 atoms): 586 to 973 s each on 16 vCPUs (AMD EPYC, Intel Xeon).", "HSE06 levels in VASP, 4 runs (98 to 102 atoms): 144 to 286 s each on 16 vCPUs (AMD EPYC, Intel Xeon).", "r²SCAN optical spectrum in VASP, 4 runs (98 to 102 atoms): 335 to 671 s each on 16 vCPUs (AMD EPYC, Intel Xeon).", "r²SCAN response to a field in VASP, 2 runs (102 atoms): 1,828 to 5,294 s each on 16 vCPUs (Intel Xeon).", "r²SCAN+rVV10 force constants in VASP (102 atoms): 368 s on 16 vCPUs (Intel Xeon)."]}